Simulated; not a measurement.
{"formula": "K2AuAs", "space_group": "Cmcm", "property": "Mössbauer parameters", "of": {"nucleus": "197Au"}, "method": {"name": "r²SCAN+rVV10", "program": "dft", "known_error": "Those of linear gold(I) were 11 to 38% too small, and those of square-planar gold(III) up to 1.9 mm/s off, most of all where the measured one is near zero."}, "notes": ["Spin–orbit coupling is left out, which can move the gradients at and beside Au. In our tests it moved some heavy elements' by next to nothing, and Bi's in Bi₂Se₃ by over half.", "The line was fitted to shifts from −1.47 to +2.45 mm/s, so one outside that range may be further off.", "The remaining notes are on the crystal's structure and ground state.", "The gap in r²SCAN+rVV10 is typically 20 to 30% too narrow, by our tests.", "With spin–orbit coupling a gap in r²SCAN+rVV10 is usually too narrow, so it needn't be nearer the real one than the gap without."], "values": {"sites": {"Au": {"isomer_shift_mm_per_s": null, "quadrupole_splitting_mm_per_s": -5.36, "Vzz_1e21_V_per_m2": -50.3, "asymmetry": 0.18, "Vzz_axis": "towards a neighbouring As"}}}, "structure": {"cell": {"a": 9.845, "b": 7.572, "c": 6.14}, "sites": [["K", "8g", 0.172, 0.3485, 0.25], ["Au", "4a", 0, 0, 0], ["As", "4c", 0, 0.7389, 0.25]], "relaxed_in": "r²SCAN+rVV10", "starting_structure": "a calculated one, made by putting other elements into a structure from the Materials Project or the Crystallography Open Database and relaxing it with the learned potential PET-OMat"}, "ground_state": {"method": "r²SCAN+rVV10", "program": "dft", "energy_above_hull_meV_per_atom": 0, "magnetic_order": "none"}, "notes_on_the_results": {"notes": ["The parameters are for atoms at rest. Velocities are for the γ ray of 77.3 keV. The splitting has the sign of eQVzz, for the ground level's tabulated quadrupole moment Q of +547 mb (Stone, IAEA, INDC(NDS)-0833, 2021).", "At Au the isomer shift comes out as +3.49 mm/s.", "By Löwdin's projections in the DFT code, Au's d orbitals hold 9.75 electrons, and dxy + dx²−y² − (dxz + dyz)/2 − dz² is +0.18, with z along the axis of Vzz. These counts move charge from anions to cations, so they compare only between sites with like neighbours, and to about 0.03 electron. A positive imbalance makes Vzz more positive, but uneven p orbitals, which aren't counted, often outweigh it.", "The isomer shift is against a source in Pt, from the density at the nucleus by a straight line that is fitted to the measured shifts of 12 sites. It misses those by nearly a fifth of their range, so the shift isn't given as a value."]}, "run_times": {"this_property": ["r²SCAN+rVV10 single point with electric field gradients (8 atoms, 150 k-points): 28 s on 4 vCPUs (Intel Xeon).", "r²SCAN+rVV10 single point (8 atoms, 150 k-points): 17 s on 4 vCPUs (Intel Xeon).", "Together these used 3.0 vCPU-minutes."]}}